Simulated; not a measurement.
{"step": "cyclo[CCHCHCH(O)CHCH]* + O* → cyclo[CCCHCH(O)CHCH]* + OH*", "face": "Ir(100)", "about": "Part of a network of reactions for the thermal atomic layer deposition of Ir on itself. The slab was cut from the crystal at rev-vdW-DF2's lattice (a = 3.859 Å), and is 7.7 Å thick, with its lowest 60% of atoms held. In rev-vdW-DF2 its surface energy is 22% above that of the lowest face that was tried, (111). In rev-vdW-DF2's tests of this slab with Cl, CO and an adatom, a finer k-mesh than the energies' moved an energy of adsorption by up to 0.009 eV (0.5%), a wider cell (where the site was the same) by 0.02 eV (0.9%), and more held layers by 0.06 eV (3.3%), where the percentages are of those energies' mean size. This face is as it was cut. A real clean Ir(100) takes on a denser, nearly hexagonal top layer, which many adsorbates undo, and which wasn't calculated.", "method": "Plane-wave PAW DFT in our DFT code. rev-vdW-DF2 made the structures and vibrations, from starts that learned potentials proposed, and r²SCAN+rVV10, optB88-vdW and RPBE are single points on those structures. optB88-vdW is close kin to rev-vdW-DF2, so their agreement shows little, and RPBE has no dispersion, so it binds large fragments too weakly. A star marks what is adsorbed. Each fragment is alone in its cell on a clean face, where a film that grows is crowded and rough. Energies are electronic, with no zero-point energy unless they say so. The slab is Ir80, with its lowest 48 atoms held, in a cell of 1.19 nm² by 25 Å, with a dipole correction. Its k-mesh is 2×2 shifted for structures and 3×3 shifted for energies, which are extrapolated from a Gaussian smearing of 0.2 eV. Each energy had a search for lower electronic states. rev-vdW-DF2's also tested for a magnet, and the other methods have spin only where it found one. Wavenumbers are with the slab held still, so by the reduced mass the stretch of a bond to one of its atoms is too low, by up to about half where that atom is much the lighter. Reactants and products are each at their lowest found, and apart, from runs that aren't among those timed here. Atoms count as bonded within 1.22 times the sum of their covalent radii plus 0.1 Å, and hollows of different stacking aren't told apart.", "search": "The learned potential PET-MAD began 18 scans and 40 guesses with the bonds half made, and refined the lowest, which it also tried at 24 other places. Another learned potential climbed from 32 copies of the lowest tops. DFT tried 5 of the lowest paths, and a lower one may exist. Moves between sites and conformers are taken to be faster than the step. One calculator jumped between all these structures, which is the likely cause of any warning on its trajectory's energy.", "known_errors": ["Against 15 barriers of small molecules on Ru, Rh, Ir and NiAl, derived from measurements (three are those of functionals that match molecular beams, one of them RPBE), the mean absolute error was 0.41 eV (46% of the mean size) in rev-vdW-DF2, 0.50 (55%) in r²SCAN+rVV10, 0.35 (39%) in optB88-vdW and 0.16 (18%) in RPBE. On average rev-vdW-DF2 put the 7 from the gas 0.56 eV (77%) too low, the 5 splittings on the surface 0.29 eV (31%) too low and the 3 recombinations 0.28 eV (22%) too high. In rev-vdW-DF2, 29 differences between them of over 0.2 eV (0.87 on average) were 58% off, and 86% had the right sign. So rev-vdW-DF2 missed our pass mark (0.2 eV and 25%, with differences under 50% off and 85% right in sign). RPBE met it. Trends between faces are barely tested. No measured case had a halogen, a precursor or a large ligand, or was on Mo or a silicide.", "A random 162 steps were searched again on PET-MAD alone, about three times as hard and from another seed. In rev-vdW-DF2 its top was over 0.1 eV lower (about 14% of a typical barrier) in 24, and that much higher in 11. Only 10 of the lower ones were converged saddles that lead to the products, and those were at most 0.5 eV lower.", "As a test of the program alone, VASP made r²SCAN+rVV10 single points on the same structures for 1099 steps of smaller fragments without spin. Its barriers differed from our DFT code's by a mean 0.004 eV (0.6% of their mean size), and by at most 0.03."], "outcome": "The top is a saddle that was converged on DFT's forces, with a negative curvature along its mode. DFT relaxations from its two sides gave the structures before and after it. Those could stop at 0.05 eV/Å, so either may be a shelf and no true minimum.", "top_above_the_reactants_eV": {"rev-vdW-DF2": 1.29, "r²SCAN+rVV10": 1.3, "optB88-vdW": 1.34, "RPBE": 1.38, "range": "0.09 eV, 7% of their mean size (0.05 eV without RPBE)"}, "reaction_energy_eV": {"rev-vdW-DF2": -0.05, "r²SCAN+rVV10": -0.06, "optB88-vdW": -0.02, "RPBE": -0.15, "range": "0.13 eV, of values near zero (0.04 eV without RPBE)", "signs": "too near zero to tell"}, "rates": {"about": "By transition-state theory, at kT/h over the highest in free energy of the top and the two sides, with no tunnelling, diffusion or count of equivalent paths. Where two fragments meet, a constant is per site, and is to be multiplied by both coverages. The adsorbate's atoms vibrate harmonically on a rigid slab, with imaginary modes and those under 50 cm⁻¹ raised to that, which understates the entropy of what is loosely bound.", "°C": [200, 300, 400], "forward": {"rev-vdW-DF2_zero_point_change_to_the_top_eV": -0.12, "rev-vdW-DF2_prefactor_over_the_top_at_300_°C_per_s": "5.3e+12", "log10_rate_constant_per_s": {"rev-vdW-DF2": [0.2, 2.4, 4.0], "r²SCAN+rVV10": [0.1, 2.3, 3.9], "optB88-vdW": [-0.3, 2.0, 3.6], "RPBE": [-0.7, 1.7, 3.3], "range": [0.9, 0.7, 0.7], "range_without_RPBE": [0.5, 0.4, 0.4]}}, "backward": {"rev-vdW-DF2_zero_point_change_to_the_top_eV": -0.11, "rev-vdW-DF2_prefactor_over_the_top_at_300_°C_per_s": "3.1e+12", "log10_rate_constant_per_s": {"rev-vdW-DF2": [-0.6, 1.7, 3.3], "r²SCAN+rVV10": [-0.8, 1.5, 3.2], "optB88-vdW": [-0.8, 1.5, 3.2], "RPBE": [-2.6, 0.1, 1.9], "range": [2.0, 1.6, 1.4], "range_without_RPBE": [0.2, 0.2, 0.1]}}}, "in_rev-vdW-DF2": {"apart": {"cyclo[CCHCHCH(O)CHCH]*": "O to 2 Ir; C to 1 Ir (×4); C to 2 Ir", "O*": "O to 2 Ir", "OH*": "O to 2 Ir", "cyclo[CCCHCH(O)CHCH]*": "O to 1 Ir; C to 1 Ir (×3); C to 2 Ir (×2)"}, "along_the_path": {"before": {"eV_against_the_top_on_the_structures_mesh": -1.14, "parting_C9–H10_Å": 1.09, "forming_H10–O13_Å": 2.27, "bonded": "O to 2 Ir (×2); C to 1 Ir (×4); C to 2 Ir"}, "top": {"eV_against_the_top_on_the_structures_mesh": 0.0, "parting_C9–H10_Å": 1.54, "forming_H10–O13_Å": 1.11, "bonded": "O to 2 Ir (×2); C to 1 Ir (×4); C to 2 Ir"}, "after": {"eV_against_the_top_on_the_structures_mesh": -0.02, "parting_C9–H10_Å": 1.79, "forming_H10–O13_Å": 1.02, "bonded": "O to 2 Ir (×2); C to 1 Ir (×4); C to 2 Ir"}}, "at_the_top": {"bonds_to_the_slab_Å": {"O1–Ir(s)": [2.11, 2.17], "C4–Ir(s)": [2.11], "C6–Ir(s)": [2.19], "C8–Ir(s)": [2.04, 2.26], "C9–Ir(s)": [2.09], "C11–Ir(s)": [2.21], "O13–Ir(s)": [1.99, 2.1]}, "own_bonds_Å": {"O1–C2": 1.47, "C2–C4": 1.52, "C4–C6": 1.46, "C6–C8": 1.47, "C8–C9": 1.42, "C2–C11": 1.51, "C9–C11": 1.43}, "bader_charge_e": -1.35, "bader_charges_e": {"O1": -0.9, "C2": 0.45, "C4": -0.09, "C6": -0.12, "C8": -0.2, "C9": -0.24, "C11": -0.08, "O13": -0.89}, "work_function_eV": {"clean": 5.81, "with_it": 5.03}, "d_band_centre_of_the_bonded_atoms_when_clean_eV": -2.02, "largest_move_of_a_slab_atom_Å": 0.29, "wavenumbers_cm-1": "601i 171 202 242 333 346 353 383 426 437 490 510 522 525 573 625 723 804 823 834 874 913 948 968 984 1096 1106 1161 1221 1229 1276 1298 1317 1342 1550 2885 2977 3044 3048", "structure_Å": "O1 0.00 0.00 1.65; C2 0.09 -1.23 2.44; H3 -0.01 -0.88 3.49; C4 -1.03 -2.22 2.16; H5 -1.97 -2.00 2.69; C6 -0.75 -3.63 1.91; H7 -1.42 -4.38 2.35; C8 0.64 -4.00 1.59; C9 1.72 -3.22 2.10; H10 2.74 -4.37 2.02; C11 1.47 -1.81 2.23; H12 2.29 -1.17 2.56; O13 2.91 -5.37 1.56; Ir(s) -1.39 0.15 0.07; Ir(s) 1.46 0.18 0.05; Ir(s) -1.38 -2.56 0.11; Ir(s) 1.52 -2.51 0.14; Ir(s) 1.27 -5.40 0.25; Ir(s) 4.23 -5.32 0.07"}}, "run_times": ["a search for a fragment's poses with the learned potential PET-MAD (92 atoms): 576 s on 16 vCPUs (Intel Xeon).", "a search for a step's saddles with the learned potential PET-MAD (93 atoms): 1,617 s on 16 vCPUs (Intel Xeon).", "rev-vdW-DF2 search for a saddle and its ends in our DFT code, with the learned potential PET-MAD choosing the steps, 2 runs (93 atoms): 532 to 1,922 s each on 16 vCPUs (AMD EPYC, Intel Xeon).", "rev-vdW-DF2 relaxation of a slab in our DFT code (80 atoms): 58 s on 16 vCPUs (Intel Xeon).", "rev-vdW-DF2 single point on a slab in our DFT code, with a search for lower electronic states, 3 runs (80 to 93 atoms): 29 to 641 s each on 16 vCPUs (AMD EPYC).", "r²SCAN+rVV10 single point on a slab in our DFT code, with a search for lower electronic states, 2 runs (80 to 93 atoms): 193 to 365 s each on 16 vCPUs (AMD EPYC, Intel Xeon).", "optB88-vdW single point on a slab in our DFT code, with a search for lower electronic states, 2 runs (80 to 93 atoms): 49 to 84 s each on 16 vCPUs (AMD EPYC).", "RPBE single point on a slab in our DFT code, with a search for lower electronic states, 2 runs (80 to 93 atoms): 56 to 121 s each on 16 vCPUs (AMD EPYC, Intel Xeon).", "searches for saddles and their ends with a learned potential, and not DFT (93 atoms): 15 s on one shared H100.", "rev-vdW-DF2 force constants of an adsorbate by finite differences in our DFT code, 3 runs (93 atoms): 666 to 1,234 s each on 16 vCPUs (AMD EPYC, Intel Xeon)."]}